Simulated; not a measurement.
{"formula": "Ba2ZnTeO6", "space_group": "Fm-3m", "property": "refractive index and optical absorption", "method": {"name": "r²SCAN by independent particles, moved to HSE06's gap, without excitons, local fields, phonons or spin–orbit coupling", "program": "dft", "known_error": "In our tests on 54 crystals with direct gaps over 1.2 eV, it missed the refractive index measured below the gap by 3% on average, while Abbe numbers were about a quarter too high, and absorption near the edge was often only half the measured."}, "notes": ["If p, d or f levels of Te form a band edge, spin–orbit coupling mixes them, which can brighten a weak or forbidden transition, though not one that parity forbids.", "The onsets share the error of HSE06's gap. In our tests on 31 oxides and halides of Zn, Cd, Ga, In, Ge, Sn or Sb, HSE06's gap was nearly always narrower than the measured one, by 0.55 eV on average.", "The remaining notes are on the crystal's structure and ground state.", "The gap of an oxide of Zn, Cd, In or tetravalent Sn in r²SCAN is often half the real one."], "caution": "Some of these results are doubtful; see the notes after them.", "values": {"refractive_index_at_long_wavelengths": 2.0, "electronic_permittivity": 4.01, "refractive_index_at_589_nm": 2.05, "abbe_number": null, "onset_of_direct_absorption_at_1_per_μm_eV": 3.17, "onset_above_band_gap_eV": 0.55, "onset_of_direct_absorption_at_10_per_μm_eV": 5.05, "direct_absorption_at_589_nm_per_μm": 0, "efficiency_of_an_ideal_solar_cell_0.5_μm_thick_by_direct_absorption_percent": 2.6}, "structure": {"cell": {"a": 8.148}, "sites": [["Ba", "8c", 0.25, 0.25, 0.25], ["Zn", "4a", 0, 0, 0], ["Te", "4b", 0.5, 0.5, 0.5], ["O", "24e", 0.2617, 0, 0]], "relaxed_in": "r²SCAN", "starting_structure": "a calculated one from the Materials Project"}, "ground_state": {"method": "r²SCAN", "program": "dft", "energy_above_hull_meV_per_atom": 0, "magnetic_order": "none"}, "notes_on_the_results": {"notes": ["Every transition is moved up by 1.06 eV, which makes the least direct gap 2.62 eV, as in HSE06. That is also its band gap.", "The transition across r²SCAN's least direct gap, at Γ, is forbidden or nearly so: its Kane energy 2|p|²/m is under 0.01 eV. The first transition at that point whose mean Kane energy is 1 eV or more lies 0.55 eV higher.", "Direct absorption that is under 1 per μm, but can still matter in a thick piece, begins at the least direct gap of 2.62 eV.", "Up to 10 eV, the mean ε₂, smoothed, has peaks of 1.1 at 5.9 eV and 5.1 at 9.4 eV.", "The index rises by 0.0441 from 656 to 486 nm, for an Abbe number of 23.9, which doesn't count, since the crystal absorbs at or near those wavelengths.", "Sunlight (AM1.5G) offers 4.8 mA/cm² above the band gap of 2.62 eV, of which a film 500 nm thick on a mirror, with no reflection at its front, absorbs 1.3. With only the radiative loss of a perfect absorber with that gap, a film's efficiency would be 2.6%."]}, "run_times": {"this_property": ["HSE06 single point (10 atoms, 4×4×4 k-mesh): 11 s on 16 vCPUs (Intel Xeon).", "r²SCAN single point with independent-particle optics, 2 runs (10 atoms, 5×5×5 k-mesh): 6 s (1 k-point for the optics, 25 empty bands) and 1.8 min (40 empty bands) on 4 vCPUs (AMD EPYC).", "Together these used 10 vCPU-minutes."]}}